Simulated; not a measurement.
{"formula": "SrPdCu4", "space_group": "F-43m", "property": "plasma frequency and Fermi velocity", "method": {"name": "r²SCAN", "program": "The DFT code and BoltzTraP2 26.3.1", "known_error": "In our tests on 28 metals, its plasma frequencies missed the measured ones by 13% in the median and were mostly too high, most of all in the magnets Fe and FeSn, at 1.7 and 2.6 times the measured."}, "notes": ["BoltzTraP2 interpolated the bands from 511 irreducible k-points. The sums over the Fermi surface are at 300 K, without spin–orbit coupling. The plasma frequency is Drude's, unscreened. All electrons are taken to have one mean free path λ, which isn't calculated. Correlations that make electrons heavier are left out."], "structure": {"cell": {"a": 7.172}, "sites": [["Sr", "4a", 0, 0, 0], ["Pd", "4c", 0.25, 0.25, 0.25], ["Cu", "16e", 0.6235, 0.6235, 0.6235]], "relaxed_in": "r²SCAN", "starting_structure": "a calculated one from the Alexandria database"}, "values": {"plasma_frequency_eV": 4.48, "rms_fermi_velocity_1e5_m_per_s": 7.09, "resistivity_times_mean_free_path_1e-16_ohm_m2": 17.5}, "ground_state": {"method": "r²SCAN", "program": "dft", "energy_above_hull_meV_per_atom": 120, "magnetic_order": "none"}, "notes_on_the_results": {"notes": ["On their own k-mesh, these sums have 0.24 states per eV and atom at the Fermi level."]}, "run_times": {"this_property": ["r²SCAN single point with band energies, 6 runs (6 atoms, 8×8×8 k-mesh): from 12 s (bands at 35 k-points) to 64 s (bands at 320 k-points) on 4 vCPUs (Intel Xeon), summing to 3.8 min.", "r²SCAN single point with band energies (6 atoms, 8×8×8 k-mesh, bands at 511 k-points): 17 s on 16 vCPUs (Intel Xeon).", "BoltzTraP2, band interpolation and Boltzmann transport, 4 runs (6 atoms, 4 bands): from 8 s (35 irreducible k-points) to 18 s (511 irreducible k-points) on 4 vCPUs (Intel Xeon), summing to 44 s.", "Together these used 23 vCPU-minutes."]}}